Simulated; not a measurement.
{"formula": "Sr2Ag6Sn", "space_group": "P-3m1", "property": "Mössbauer parameters", "of": {"nucleus": "119Sn"}, "method": {"name": "r²SCAN", "program": "dft", "known_error": "In our tests its isomer shifts missed 27 measured ones by 0.12 mm/s on average, and its splittings were typically a quarter off, and too large for tin(II)."}, "notes": ["The parameters are for atoms at rest. Velocities are for the γ ray of 23.87 keV. The splitting has the sign of eQVzz, for the excited level's tabulated quadrupole moment Q of −132 mb (Stone, IAEA, INDC(NDS)-0833, 2021).", "The isomer shift is against CaSnO₃ or SnO₂, from the density at the nucleus by a straight line that is fitted to the measured shifts of 27 sites. How well it ranks similar crystals hasn't been tested.", "Spin–orbit coupling is left out, which can move the gradients at and beside Sn. In our tests it moved some heavy elements' by next to nothing, and Bi's in Bi₂Se₃ by over half."], "values": {"sites": {"Sn": {"isomer_shift_mm_per_s": 1.87, "quadrupole_splitting_mm_per_s": -0.79, "Vzz_1e21_V_per_m2": 9.5, "asymmetry": 0, "Vzz_axis": "along c"}}}, "structure": {"cell": {"a": 6.083, "c": 6.487}, "sites": [["Sr", "2d", "1/3", "2/3", 0.1504], ["Ag", "6i", 0.1784, 0.8216, 0.6602], ["Sn", "1a", 0, 0, 0]], "relaxed_in": "r²SCAN", "starting_structure": "a calculated one from the Alexandria database"}, "ground_state": {"method": "r²SCAN", "program": "dft", "energy_above_hull_meV_per_atom": 66, "magnetic_order": "none"}, "notes_on_the_results": {"notes": ["By Löwdin's projections, Sn's valence shell holds 1.45 s and 3.33 p electrons, of which the p orbital along the axis of Vzz holds 1.04 electrons, and the two across it 1.14 each on average. These counts move charge from anions to cations, so they compare only between sites with like neighbours, and to about 0.03 electron. In our tests an imbalance of under 0.2 electron followed the gradient poorly. In a few test crystals an s electron was worth about +3.6 mm/s of shift, and a p electron −0.4."]}, "run_times": {"this_property": ["r²SCAN single point with electric field gradients, 2 runs (9 atoms): 7 s (1,080 k-points) and 19 s (2,250 k-points) on 16 vCPUs (AMD EPYC).", "r²SCAN single point (9 atoms, 486 k-points): 34 s on 4 vCPUs (Intel Xeon).", "Together these used 9.2 vCPU-minutes."]}}